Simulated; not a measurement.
{"formula": "C15H13NO7S", "space_group": "P-1", "property": "band gap", "method": {"name": "HSE06, without phonons or spin–orbit coupling, but for the values that name the coupling", "program": "dft", "known_error": ""}, "notes": ["Coordinates of k are in the reciprocal axes of the conventional cell."], "caution": "The crystal's structure or ground state is in some doubt; see the notes after the results.", "structure": {"cell": {"a": 8.338, "b": 9.175, "c": 10.134, "alpha": 83.66, "beta": 83.68, "gamma": 69.27}, "sites": [["C", "2i", 0.0438, 0.1942, 0.0614], ["C", "2i", 0.0463, 0.6216, 0.7669], ["C", "2i", 0.0623, 0.7441, 0.8275], ["C", "2i", 0.0796, 0.4389, 0.1811], ["C", "2i", 0.17, 0.2557, 0.0119], ["C", "2i", 0.1909, 0.3777, 0.0714], ["C", "2i", 0.2082, 0.204, 0.6391], ["C", "2i", 0.2063, 0.9747, 0.5285], ["C", "2i", 0.2448, 0.8814, 0.4205], ["C", "2i", 0.2511, 0.1078, 0.524], ["C", "2i", 0.3303, 0.609, 0.3936], ["C", "2i", 0.3209, 0.9353, 0.3042], ["C", "2i", 0.3384, 0.1502, 0.4089], ["C", "2i", 0.331, 0.4401, 0.0205], ["C", "2i", 0.3729, 0.0647, 0.2992], ["H", "2i", 0.0274, 0.1011, 0.0138], ["H", "2i", 0.0902, 0.5372, 0.2252], ["H", "2i", 0.133, 0.5727, 0.6828], ["H", "2i", 0.1151, 0.1816, 0.7175], ["H", "2i", 0.2539, 0.2081, 0.926], ["H", "2i", 0.3231, 0.5173, 0.4696], ["H", "2i", 0.2994, 0.5602, 0.0458], ["H", "2i", 0.3014, 0.5851, 0.2979], ["H", "2i", 0.3568, 0.4354, 0.9129], ["H", "2i", 0.3759, 0.252, 0.4064], ["H", "2i", 0.4357, 0.0971, 0.2073], ["H", "2i", 0.4584, 0.6173, 0.3853], ["H", "2i", 0.4506, 0.3686, 0.0651], ["O", "2i", 0.1144, 0.9337, 0.6389], ["O", "2i", 0.2035, 0.7519, 0.4382], ["O", "2i", 0.2267, 0.8095, 0.1615], ["O", "2i", 0.2705, 0.3039, 0.6477], ["O", "2i", 0.246, 0.9198, 0.8491], ["O", "2i", 0.3669, 0.7019, 0.7021], ["O", "2i", 0.4481, 0.8776, 0.0946], ["N", "2i", 0.3352, 0.8668, 0.1783], ["S", "2i", 0.2203, 0.8196, 0.7609]], "relaxed_in": "r²SCAN+rVV10", "starting_structure": "a measured one from the Crystallography Open Database"}, "values": {"band_gap_eV": 3.1, "gap_type": "indirect", "valence_top_at": "zone-boundary point k = (0, 0.5, 0)", "conduction_bottom_at": "zone-boundary point k = (0.5, 0.5, 0)", "least_direct_gap_eV": 3.15, "least_direct_gap_at": "zone-boundary point k = (0.5, 0.5, 0)", "band_gap_with_spin_orbit_eV": 3.1}, "ground_state": {"method": "r²SCAN+rVV10", "program": "dft", "energy_above_hull_meV_per_atom": 371, "band_gap_eV": 2.25, "magnetic_order": "none"}, "notes_on_the_results": {"notes": ["Spin–orbit coupling doesn't change the gap in r²SCAN on this structure, and so is taken not to change HSE06's.", "The remaining notes are on the crystal's structure and ground state.", "The crystal's relaxation moved far from the starting structure.", "Its volume ends 9% smaller than in the measured structure from which it began. The calculation leaves out thermal and zero-point expansion."]}, "run_times": {"this_property": ["HSE06 single point with band energies (74 atoms, 12 k-points, bands at 7 k-points): 79 s on 32 vCPUs (Intel Xeon).", "r²SCAN single point, 2 runs (74 atoms): 20 s (18 k-points) and 21 s (60 k-points) on 16 vCPUs.", "r²SCAN single point with band energies, 2 runs (74 atoms, 18 k-points): 51 s (bands at 52 k-points) and 75 s (bands at 69 k-points) on 16 vCPUs (Intel Xeon).", "r²SCAN+SOC single point with band energies (74 atoms, 18 k-points, with a search for the band edges over many further k-points): 29 s on 16 vCPUs (AMD EPYC).", "Together these used 94 vCPU-minutes.", "Of these, the runs added for a study of the band edges with spin–orbit coupling (methods run: r²SCAN, r²SCAN+SOC) used 52 vCPU-minutes.", "A calculation may also rest on runs that weren't added for it."]}}